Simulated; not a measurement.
{"formula": "RbCl", "space_group": "Fm-3m", "property": "the electronic permittivity and Born charges in a chosen functional, on the same structure", "method": {"name": "the electrons' response, starting from the crystal as relaxed in r²SCAN+rVV10", "program": "our DFT code", "settings": {"functional": "r2scan"}, "run_in": "r²SCAN", "as_run": ["Our DFT code calculated the response to a field by perturbation theory in r²SCAN, on the structure from r²SCAN+rVV10."], "by_quantity": ["birefringence: r²SCAN, on the structure from r²SCAN+rVV10, of the electrons alone, at long wavelengths; in size", "electronic permittivity: r²SCAN, on the structure from r²SCAN+rVV10", "refractive index: r²SCAN, on the structure from r²SCAN+rVV10, of the electrons alone, at long wavelengths"], "in_general": "Perturbation theory in the chosen functional, with no U, gives the electrons' response to a uniform field, with local fields and exchange and correlation. The structure and magnetic order stay the ground state's, so a difference between functionals is the electrons' alone. Against about 20 crystals' measurements, the mean permittivity in PBEsol was typically 10% high, in r²SCAN 4% high and in HSE06 2% off, more at narrow gaps. Our DFT code, or in a repeat VASP, gives the permittivity and the Born charges, and our own scripts impose the crystal's symmetry and the charges' sum rule, and take square roots for the indices."}, "notes": ["Our DFT code calculated the response to a field by perturbation theory in r²SCAN, on the structure from r²SCAN+rVV10."], "structure": {"cell": {"a": 6.547}, "sites": [["Rb", "4a", 0, 0, 0], ["Cl", "4b", 0.5, 0.5, 0.5]], "relaxed_in": "r²SCAN+rVV10", "starting_structure": "a measured one from the Crystallography Open Database"}, "values": {"electronic_permittivity_in_r²SCAN": 2.28, "refractive_index_in_r²SCAN": 1.508, "birefringence_in_r²SCAN": 0}, "notes_on_the_results": {"notes": ["Electronic permittivity ε∞, with the ions held: 2.28. Well below the gap and above the vibrations, the mean gives a refractive index of 1.508.", "Born charges in e, as means over directions: Rb +1.15, Cl −1.15."]}, "run_times": {"this_calculation": ["Our DFT code, r²SCAN single point (2 atoms, 5×5×5 k-mesh): 1 s on 4 vCPUs (Intel Xeon).", "Our DFT code, r²SCAN DFPT permittivity and Born charges with their ground state (2 atoms, 5×5×5 k-mesh): 4 s on 4 vCPUs (Intel Xeon).", "Together these used 20 vCPU-seconds."]}}